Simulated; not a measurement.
{"material": "amorphous Nd₀.₉La₀.₁O₁.₅ on 4H-SiC", "family": "amorphous insulators on GaN and silicon carbide", "design": {"channel": "4H-SiC", "host": "Nd", "guest": "La", "share": 0.1, "nitrogen": 0}, "what": "one periodic stack of partly crystallised Nd₀.₉La₀.₁O₁.₅ and 4H-SiC(0001), with two interfaces", "formula": "La3Nd31C120H24O63Si120", "method": "Quenched from the melt with the learned potential PET-MAD, and partly relaxed in r²SCAN (our DFT code) with the channel's inner planes held. The barriers use this stack's line-up, HSE06 edges for the channel, and dielectric-dependent PBE0 edges for the vibrating glass. The channel is two mirrored halves, whose backs are capped with hydrogen and face each other across a gap.", "check_against_measurements": {"summary": "Barriers for holes were compared with 18 photoemission values from three groups, mostly of simple oxides on GaN. A change of insulator within one group's values was 0.63 eV off, against 1.03 eV for predicting no change, but among the metal oxides alone it was hardly better than predicting no change. Barriers for electrons failed the same check (1.6 eV off, no better than no change), and oxynitrides, the interface's own dipole and the other properties are unchecked.", "properties": {"barrier for holes": {"bar": "missed, with an error in a change of 0.63 eV, where 0.5 was allowed and predicting no change gives 1.03", "least_change_taken_as_resolved": "0.65 eV"}}, "failed": {"barrier for electrons": "an error in a change of 1.63 eV, against a bar of 0.50 and 1.60 for predicting no change"}}, "known_limit": "Against 12 measured cases on GaN and SiC, ten of this method's conduction edges were within about 0.8 eV, as often high as low. MgO's was about 3 eV too low, and that of an oxide of Al and Ti 1.5 eV too high. So a change in the barrier for electrons between insulators was no better than predicting none. Where our DFT code holds a lanthanide's 4f shell in the core, it uses pslibrary's PAW files with an added f projector. That projector was set by agreement with VASP, so a repeat in VASP isn't wholly independent.", "caveats": ["The learned potential treated Nd as La. DFT has Nd with its 4f shell in the core, so the edges leave out any 4f levels.", "By our own rule, a cell is partly crystallised if its cations' strongest Bragg peak is over half a perfect crystal's. Glassy ones have 0.15 to 0.4 of it, and some lie between.", "The hybrid's gaps of these glasses can miss those of real films by about 2 eV either way. Silica's is 9.9 eV against a measured 8.9 (Afanas'ev and Stesmans, 2000), and MgO's barriers on GaN are 2.3 eV for holes and 0.1 for electrons, against a measured 1.2 and 2.8 (Supardan and colleagues, 2019)."], "caution": "Some of these results are doubtful; see the notes after them.", "quench_ps": 13.8, "partly_crystallised": true, "strongest_bragg_peak_of_the_cations": 0.514, "barriers_ev": {"electrons": 0.163, "holes": 1.647}, "r2scan_gap_at_one_k_point_ev": 1.295, "largest_force_left_ev_angstrom": 0.43, "structure_from_learned_potential": {"lattice_angstrom": [[9.228, 5.328, 0.0], [-9.228, 5.328, 0.0], [0.0, 0.0, 46.385]], "sites_fractional": [["Si", 0.9966, 0.4989, 0.5908], ["Si", 0.1674, 0.8338, 0.5919], ["Si", 0.9983, 0.0039, 0.5924], ["Si", 0.1653, 0.3362, 0.5918], ["Si", 0.335, 0.6689, 0.5914], ["Si", 0.3316, 0.1649, 0.5914], ["Si", 0.4987, 0.5014, 0.5925], ["Si", 0.6682, 0.8364, 0.5916], ["Si", 0.5049, 0.0036, 0.5904], ["Si", 0.6645, 0.3336, 0.5862], ["Si", 0.8317, 0.6664, 0.593], ["Si", 0.8332, 0.1734, 0.5907], ["C", 0.1659, 0.6667, 0.5779], ["C", 0.3341, 0.9998, 0.5776], ["C", 0.1662, 0.1682, 0.5779], ["C", 0.3338, 0.5019, 0.5776], ["C", 0.5011, 0.8347, 0.5773], ["C", 0.4966, 0.3342, 0.5773], ["C", 0.6666, 0.6674, 0.5784], ["C", 0.833, 0.0039, 0.5777], ["C", 0.6668, 0.1686, 0.5755], ["C", 0.8327, 0.5026, 0.5768], ["C", 0.9993, 0.8346, 0.5787], ["C", 0.0003, 0.336, 0.5768], ["Si", 0.1666, 0.6666, 0.537], ["Si", 0.333, 0.9996, 0.5369], ["Si", 0.1662, 0.1667, 0.5371], ["Si", 0.3335, 0.5004, 0.537], ["Si", 0.5002, 0.8332, 0.5367], ["Si", 0.4991, 0.3335, 0.5364], ["Si", 0.6667, 0.6669, 0.5373], ["Si", 0.8334, 0.0006, 0.537], ["Si", 0.6667, 0.1668, 0.5356], ["Si", 0.8333, 0.5007, 0.5362], ["Si", 0.9997, 0.8336, 0.5375], ["Si", 0.0004, 0.3338, 0.5366], ["C", 0.1667, 0.5, 0.5231], ["C", 0.3333, 0.8333, 0.5231], ["C", 0.1667, 1.0, 0.5231], ["C", 0.3333, 0.3333, 0.5231], ["C", 0.5, 0.6667, 0.5231], ["C", 0.5, 0.1667, 0.5231], ["C", 0.6667, 0.5, 0.5231], ["C", 0.8333, 0.8333, 0.5231], ["C", 0.6667, 1.0, 0.5231], ["C", 0.8333, 0.3333, 0.5231], ["C", 0.0, 0.6667, 0.5231], ["C", 0.0, 0.1667, 0.5231], ["Si", 0.1667, 0.5, 0.4822], ["Si", 0.3333, 0.8333, 0.4822], ["Si", 0.1667, 1.0, 0.4822], ["Si", 0.3333, 0.3333, 0.4822], ["Si", 0.5, 0.6667, 0.4822], ["Si", 0.5, 0.1667, 0.4822], ["Si", 0.6667, 0.5, 0.4822], ["Si", 0.8333, 0.8333, 0.4822], ["Si", 0.6667, 1.0, 0.4822], ["Si", 0.8333, 0.3333, 0.4822], ["Si", 0.0, 0.6667, 0.4822], ["Si", 0.0, 0.1667, 0.4822], ["C", 0.1667, 0.6667, 0.4686], ["C", 0.3333, 0.0, 0.4686], ["C", 0.1667, 0.1667, 0.4686], ["C", 0.3333, 0.5, 0.4686], ["C", 0.5, 0.8333, 0.4686], ["C", 0.5, 0.3333, 0.4686], ["C", 0.6667, 0.6667, 0.4686], ["C", 0.8333, 0.0, 0.4686], ["C", 0.6667, 0.1667, 0.4686], ["C", 0.8333, 0.5, 0.4686], ["C", 0.0, 0.8333, 0.4686], ["C", 0.0, 0.3333, 0.4686], ["Si", 0.1667, 0.6667, 0.4279], ["Si", 0.3333, 0.0, 0.4279], ["Si", 0.1667, 0.1667, 0.4279], ["Si", 0.3333, 0.5, 0.4279], ["Si", 0.5, 0.8333, 0.4279], ["Si", 0.5, 0.3333, 0.4279], ["Si", 0.6667, 0.6667, 0.4279], ["Si", 0.8333, 0.0, 0.4279], ["Si", 0.6667, 0.1667, 0.4279], ["Si", 0.8333, 0.5, 0.4279], ["Si", 0.0, 0.8333, 0.4279], ["Si", 0.0, 0.3333, 0.4279], ["C", 1.0, 0.5, 0.4145], ["C", 0.1667, 0.8333, 0.4145], ["C", 0.0, 0.0, 0.4145], ["C", 0.1667, 0.3333, 0.4145], ["C", 0.3333, 0.6667, 0.4145], ["C", 0.3333, 0.1667, 0.4145], ["C", 0.5, 0.5, 0.4145], ["C", 0.6667, 0.8333, 0.4145], ["C", 0.5, 1.0, 0.4145], ["C", 0.6667, 0.3333, 0.4145], ["C", 0.8333, 0.6667, 0.4145], ["C", 0.8333, 0.1667, 0.4145], ["Si", 1.0, 0.5, 0.3737], ["Si", 0.1667, 0.8333, 0.3737], ["Si", 0.0, 0.0, 0.3737], ["Si", 0.1667, 0.3333, 0.3737], ["Si", 0.3333, 0.6667, 0.3737], ["Si", 0.3333, 0.1667, 0.3737], ["Si", 0.5, 0.5, 0.3737], ["Si", 0.6667, 0.8333, 0.3737], ["Si", 0.5, 1.0, 0.3737], ["Si", 0.6667, 0.3333, 0.3737], ["Si", 0.8333, 0.6667, 0.3737], ["Si", 0.8333, 0.1667, 0.3737], ["C", 0.1667, 0.6667, 0.3601], ["C", 0.3333, 0.0, 0.3601], ["C", 0.1667, 0.1667, 0.3601], ["C", 0.3333, 0.5, 0.3601], ["C", 0.5, 0.8333, 0.3601], ["C", 0.5, 0.3333, 0.3601], ["C", 0.6667, 0.6667, 0.3601], ["C", 0.8333, 0.0, 0.3601], ["C", 0.6667, 0.1667, 0.3601], ["C", 0.8333, 0.5, 0.3601], ["C", 0.0, 0.8333, 0.3601], ["C", 0.0, 0.3333, 0.3601], ["H", 0.1667, 0.6667, 0.337], ["H", 0.3333, 0.0, 0.337], ["H", 0.1667, 0.1667, 0.337], ["H", 0.3333, 0.5, 0.337], ["H", 0.5, 0.8333, 0.337], ["H", 0.5, 0.3333, 0.337], ["H", 0.6667, 0.6667, 0.337], ["H", 0.8333, 0.0, 0.337], ["H", 0.6667, 0.1667, 0.337], ["H", 0.8333, 0.5, 0.337], ["H", 0.0, 0.8333, 0.337], ["H", 0.0, 0.3333, 0.337], ["Si", 0.9938, 0.5033, 0.9989], ["Si", 0.1641, 0.8309, 0.0059], ["Si", 0.0059, 0.0012, 0.9994], ["Si", 0.1688, 0.3335, 0.9993], ["Si", 0.326, 0.661, 1.0], ["Si", 0.336, 0.1693, 0.0005], ["Si", 0.5023, 0.5024, 0.998], ["Si", 0.6668, 0.8336, 0.9984], ["Si", 0.4946, 0.9943, 0.999], ["Si", 0.6659, 0.3339, 0.0], ["Si", 0.8338, 0.6711, 0.9997], ["Si", 0.8334, 0.1675, 0.9975], ["C", 0.1627, 0.6632, 0.0147], ["C", 0.3335, 0.0008, 0.0142], ["C", 0.1684, 0.1674, 0.0137], ["C", 0.3342, 0.4994, 0.0133], ["C", 0.4972, 0.8302, 0.0126], ["C", 0.5007, 0.3353, 0.0135], ["C", 0.6666, 0.6687, 0.013], ["C", 0.8357, 0.0015, 0.0119], ["C", 0.6645, 0.1636, 0.0122], ["C", 0.8304, 0.5019, 0.0138], ["C", 0.9987, 0.8343, 0.0149], ["C", 0.9992, 0.3355, 0.0118], ["Si", 0.1658, 0.6655, 0.055], ["Si", 0.3337, 0.0004, 0.0549], ["Si", 0.1669, 0.1671, 0.0542], ["Si", 0.3339, 0.4999, 0.0539], ["Si", 0.4999, 0.8327, 0.0537], ["Si", 0.5002, 0.3343, 0.0541], ["Si", 0.6662, 0.6668, 0.0538], ["Si", 0.8338, 0.0005, 0.0534], ["Si", 0.6665, 0.1658, 0.0536], ["Si", 0.8326, 0.5002, 0.0542], ["Si", 0.9994, 0.8335, 0.0551], ["Si", 0.9995, 0.3335, 0.0533], ["C", 0.1667, 0.5, 0.0677], ["C", 0.3333, 0.8333, 0.0677], ["C", 0.1667, 1.0, 0.0677], ["C", 0.3333, 0.3333, 0.0677], ["C", 0.5, 0.6667, 0.0677], ["C", 0.5, 0.1667, 0.0677], ["C", 0.6667, 0.5, 0.0677], ["C", 0.8333, 0.8333, 0.0677], ["C", 0.6667, 1.0, 0.0677], ["C", 0.8333, 0.3333, 0.0677], ["C", 0.0, 0.6667, 0.0677], ["C", 0.0, 0.1667, 0.0677], ["Si", 0.1667, 0.5, 0.1086], ["Si", 0.3333, 0.8333, 0.1086], ["Si", 0.1667, 1.0, 0.1086], ["Si", 0.3333, 0.3333, 0.1086], ["Si", 0.5, 0.6667, 0.1086], ["Si", 0.5, 0.1667, 0.1086], ["Si", 0.6667, 0.5, 0.1086], ["Si", 0.8333, 0.8333, 0.1086], ["Si", 0.6667, 1.0, 0.1086], ["Si", 0.8333, 0.3333, 0.1086], ["Si", 0.0, 0.6667, 0.1086], ["Si", 0.0, 0.1667, 0.1086], ["C", 0.1667, 0.6667, 0.1222], ["C", 0.3333, 0.0, 0.1222], ["C", 0.1667, 0.1667, 0.1222], ["C", 0.3333, 0.5, 0.1222], ["C", 0.5, 0.8333, 0.1222], ["C", 0.5, 0.3333, 0.1222], ["C", 0.6667, 0.6667, 0.1222], ["C", 0.8333, 0.0, 0.1222], ["C", 0.6667, 0.1667, 0.1222], ["C", 0.8333, 0.5, 0.1222], ["C", 0.0, 0.8333, 0.1222], ["C", 0.0, 0.3333, 0.1222], ["Si", 0.1667, 0.6667, 0.1629], ["Si", 0.3333, 0.0, 0.1629], ["Si", 0.1667, 0.1667, 0.1629], ["Si", 0.3333, 0.5, 0.1629], ["Si", 0.5, 0.8333, 0.1629], ["Si", 0.5, 0.3333, 0.1629], ["Si", 0.6667, 0.6667, 0.1629], ["Si", 0.8333, 0.0, 0.1629], ["Si", 0.6667, 0.1667, 0.1629], ["Si", 0.8333, 0.5, 0.1629], ["Si", 0.0, 0.8333, 0.1629], ["Si", 0.0, 0.3333, 0.1629], ["C", 1.0, 0.5, 0.1763], ["C", 0.1667, 0.8333, 0.1763], ["C", 0.0, 0.0, 0.1763], ["C", 0.1667, 0.3333, 0.1763], ["C", 0.3333, 0.6667, 0.1763], ["C", 0.3333, 0.1667, 0.1763], ["C", 0.5, 0.5, 0.1763], ["C", 0.6667, 0.8333, 0.1763], ["C", 0.5, 1.0, 0.1763], ["C", 0.6667, 0.3333, 0.1763], ["C", 0.8333, 0.6667, 0.1763], ["C", 0.8333, 0.1667, 0.1763], ["Si", 1.0, 0.5, 0.2171], ["Si", 0.1667, 0.8333, 0.2171], ["Si", 0.0, 0.0, 0.2171], ["Si", 0.1667, 0.3333, 0.2171], ["Si", 0.3333, 0.6667, 0.2171], ["Si", 0.3333, 0.1667, 0.2171], ["Si", 0.5, 0.5, 0.2171], ["Si", 0.6667, 0.8333, 0.2171], ["Si", 0.5, 1.0, 0.2171], ["Si", 0.6667, 0.3333, 0.2171], ["Si", 0.8333, 0.6667, 0.2171], ["Si", 0.8333, 0.1667, 0.2171], ["C", 0.1667, 0.6667, 0.2307], ["C", 0.3333, 0.0, 0.2307], ["C", 0.1667, 0.1667, 0.2307], ["C", 0.3333, 0.5, 0.2307], ["C", 0.5, 0.8333, 0.2307], ["C", 0.5, 0.3333, 0.2307], ["C", 0.6667, 0.6667, 0.2307], ["C", 0.8333, 0.0, 0.2307], ["C", 0.6667, 0.1667, 0.2307], ["C", 0.8333, 0.5, 0.2307], ["C", 0.0, 0.8333, 0.2307], ["C", 0.0, 0.3333, 0.2307], ["H", 0.1667, 0.6667, 0.2538], ["H", 0.3333, 0.0, 0.2538], ["H", 0.1667, 0.1667, 0.2538], ["H", 0.3333, 0.5, 0.2538], ["H", 0.5, 0.8333, 0.2538], ["H", 0.5, 0.3333, 0.2538], ["H", 0.6667, 0.6667, 0.2538], ["H", 0.8333, 0.0, 0.2538], ["H", 0.6667, 0.1667, 0.2538], ["H", 0.8333, 0.5, 0.2538], ["H", 0.0, 0.8333, 0.2538], ["H", 0.0, 0.3333, 0.2538], ["Nd", 0.1762, 0.7649, 0.8686], ["Nd", 0.7478, 0.3788, 0.6537], ["O", 0.3074, 0.4771, 0.7917], ["O", 0.112, 0.5247, 0.8836], ["O", 0.6706, 0.8393, 0.6267], ["Nd", 0.4543, 0.2417, 0.7261], ["O", 0.1749, 0.0998, 0.687], ["O", 0.3402, 0.3213, 0.8499], ["O", 0.5048, 0.5113, 0.6979], ["Nd", 0.2181, 0.9367, 0.9426], ["Nd", 0.7885, 0.6874, 0.8526], ["Nd", 0.0588, 0.3141, 0.7919], ["O", 0.2144, 0.985, 0.8472], ["O", 0.5307, 0.1034, 0.7471], ["O", 0.4395, 0.1909, 0.8069], ["Nd", 0.1517, 0.617, 0.6595], ["O", 0.2386, 0.0542, 0.7458], ["Nd", 0.3827, 0.0078, 0.6603], ["O", 0.3417, 0.1609, 0.9654], ["O", 0.8734, 0.3585, 0.7725], ["O", 0.9383, 0.8, 0.8145], ["O", 0.339, 0.6734, 0.6267], ["O", 0.8489, 0.6915, 0.9652], ["Nd", 0.0745, 0.4223, 0.9307], ["O", 0.026, 0.277, 0.8421], ["Nd", 0.3478, 0.3255, 0.9289], ["O", 0.634, 0.9633, 0.8046], ["O", 0.8253, 0.8585, 0.6917], ["O", 0.5143, 0.8911, 0.6805], ["O", 0.5241, 0.2448, 0.6792], ["O", 0.6691, 0.3355, 0.9651], ["Nd", 0.885, 0.3908, 0.8604], ["O", 0.0245, 0.9947, 0.9646], ["Nd", 0.7802, 0.5247, 0.9304], ["O", 0.1525, 0.5973, 0.7428], ["La", 0.1905, 0.0088, 0.7968], ["O", 0.0938, 0.2908, 0.7376], ["O", 0.2611, 0.5218, 0.6858], ["O", 0.824, 0.191, 0.6249], ["Nd", 0.4394, 0.182, 0.8632], ["O", 0.6526, 0.1659, 0.8515], ["Nd", 0.036, 0.0442, 0.7279], ["O", 0.8327, 0.1675, 0.9618], ["O", 0.887, 0.7865, 0.7526], ["Nd", 0.3759, 0.73, 0.7996], ["O", 0.8406, 0.3461, 0.9103], ["Nd", 0.4605, 0.7518, 0.9303], ["O", 0.6671, 0.8388, 0.9632], ["Nd", 0.082, 0.1107, 0.8662], ["O", 0.1733, 0.8327, 0.6273], ["O", 0.4656, 0.7479, 0.7529], ["O", 0.2463, 0.087, 0.9043], ["O", 0.4936, 0.4949, 0.6276], ["Nd", 0.2981, 0.3096, 0.6598], ["Nd", 0.6274, 0.1624, 0.9296], ["Nd", 0.5048, 0.4377, 0.8038], ["O", 0.9168, 0.6341, 0.8847], ["O", 0.0604, 0.2112, 0.9076], ["O", 0.1759, 0.3289, 0.9645], ["O", 0.4696, 0.9792, 0.9639], ["Nd", 0.7762, 0.858, 0.787], ["La", 0.9938, 0.846, 0.6595], ["O", 0.845, 0.9183, 0.8737], ["O", 0.2303, 0.8254, 0.783], ["O", 0.1636, 0.3421, 0.6264], ["O", 0.8314, 0.6544, 0.6281], ["Nd", 0.7389, 0.6309, 0.7177], ["O", 0.5624, 0.4568, 0.7552], ["La", 0.7612, 0.036, 0.662], ["Nd", 0.6405, 0.9455, 0.8572], ["O", 0.6053, 0.6851, 0.8217], ["Nd", 0.9725, 0.6173, 0.789], ["O", 0.3368, 0.1635, 0.6263], ["O", 0.2965, 0.6469, 0.9655], ["O", 0.9789, 0.4934, 0.6257], ["O", 0.7531, 0.4795, 0.8236], ["Nd", 0.2801, 0.5015, 0.8586], ["Nd", 0.5108, 0.6812, 0.6621], ["O", 0.1011, 0.5734, 0.8221], ["O", 0.6489, 0.9737, 0.9083], ["Nd", 0.8666, 0.003, 0.9309], ["Nd", 0.3355, 0.5155, 0.7344], ["O", 0.56, 0.3315, 0.9051], ["O", 0.3945, 0.7676, 0.8516], ["O", 0.0011, 0.0727, 0.7842], ["O", 0.192, 0.8188, 0.6885], ["O", 0.5078, 0.5033, 0.9631], ["O", 0.3647, 0.5312, 0.905], ["Nd", 0.6388, 0.1755, 0.7918], ["Nd", 0.3206, 0.8515, 0.733], ["O", 0.304, 0.8376, 0.9106], ["O", 0.9914, 0.0052, 0.6275], ["O", 0.8717, 0.5485, 0.6916], ["O", 0.832, 0.2577, 0.6838], ["O", 0.9847, 0.5189, 0.9642], ["Nd", 0.9525, 0.3975, 0.7228], ["O", 0.529, 0.0202, 0.6248]]}, "structure_after_r2scan": {"lattice_angstrom": [[9.228, 5.328, 0.0], [-9.228, 5.328, 0.0], [0.0, 0.0, 46.385]], "sites_fractional": [["Si", 0.9983, 0.4985, 0.5906], ["Si", 0.1684, 0.8335, 0.5918], ["Si", 0.9973, 0.0014, 0.5933], ["Si", 0.1652, 0.3337, 0.5929], ["Si", 0.3316, 0.667, 0.5922], ["Si", 0.3307, 0.1615, 0.5922], ["Si", 0.499, 0.5033, 0.5928], ["Si", 0.6683, 0.836, 0.5918], ["Si", 0.5017, 0.0006, 0.5894], ["Si", 0.6638, 0.3317, 0.5813], ["Si", 0.8285, 0.663, 0.5921], ["Si", 0.8333, 0.1735, 0.5904], ["C", 0.1654, 0.6662, 0.5778], ["C", 0.333, 0.9993, 0.5771], ["C", 0.1661, 0.1662, 0.5788], ["C", 0.3325, 0.5005, 0.5784], ["C", 0.4993, 0.8317, 0.5777], ["C", 0.4965, 0.3336, 0.5782], ["C", 0.6656, 0.6671, 0.5781], ["C", 0.8331, 0.0037, 0.5781], ["C", 0.6661, 0.167, 0.575], ["C", 0.832, 0.4998, 0.5765], ["C", 0.9981, 0.8325, 0.5791], ["C", 0.0015, 0.3351, 0.5771], ["Si", 0.167, 0.6664, 0.537], ["Si", 0.3321, 0.9991, 0.5367], ["Si", 0.1659, 0.1659, 0.5376], ["Si", 0.3332, 0.5006, 0.5375], ["Si", 0.4993, 0.832, 0.537], ["Si", 0.4983, 0.3333, 0.536], ["Si", 0.6662, 0.6673, 0.5372], ["Si", 0.8339, 0.0007, 0.5372], ["Si", 0.6668, 0.166, 0.5349], ["Si", 0.8339, 0.5006, 0.5354], ["Si", 0.9995, 0.8337, 0.5377], ["Si", 0.0014, 0.3336, 0.5368], ["C", 0.1667, 0.5, 0.5231], ["C", 0.3333, 0.8333, 0.5231], ["C", 0.1667, 1.0, 0.5231], ["C", 0.3333, 0.3333, 0.5231], ["C", 0.5, 0.6667, 0.5231], ["C", 0.5, 0.1667, 0.5231], ["C", 0.6667, 0.5, 0.5231], ["C", 0.8333, 0.8333, 0.5231], ["C", 0.6667, 1.0, 0.5231], ["C", 0.8333, 0.3333, 0.5231], ["C", 0.0, 0.6667, 0.5231], ["C", 0.0, 0.1667, 0.5231], ["Si", 0.1667, 0.5, 0.4822], ["Si", 0.3333, 0.8333, 0.4822], ["Si", 0.1667, 1.0, 0.4822], ["Si", 0.3333, 0.3333, 0.4822], ["Si", 0.5, 0.6667, 0.4822], ["Si", 0.5, 0.1667, 0.4822], ["Si", 0.6667, 0.5, 0.4822], ["Si", 0.8333, 0.8333, 0.4822], ["Si", 0.6667, 1.0, 0.4822], ["Si", 0.8333, 0.3333, 0.4822], ["Si", 0.0, 0.6667, 0.4822], ["Si", 0.0, 0.1667, 0.4822], ["C", 0.1667, 0.6667, 0.4686], ["C", 0.3333, 0.0, 0.4686], ["C", 0.1667, 0.1667, 0.4686], ["C", 0.3333, 0.5, 0.4686], ["C", 0.5, 0.8333, 0.4686], ["C", 0.5, 0.3333, 0.4686], ["C", 0.6667, 0.6667, 0.4686], ["C", 0.8333, 0.0, 0.4686], ["C", 0.6667, 0.1667, 0.4686], ["C", 0.8333, 0.5, 0.4686], ["C", 0.0, 0.8333, 0.4686], ["C", 0.0, 0.3333, 0.4686], ["Si", 0.1667, 0.6667, 0.4279], ["Si", 0.3333, 0.0, 0.4279], ["Si", 0.1667, 0.1667, 0.4279], ["Si", 0.3333, 0.5, 0.4279], ["Si", 0.5, 0.8333, 0.4279], ["Si", 0.5, 0.3333, 0.4279], ["Si", 0.6667, 0.6667, 0.4279], ["Si", 0.8333, 0.0, 0.4279], ["Si", 0.6667, 0.1667, 0.4279], ["Si", 0.8333, 0.5, 0.4279], ["Si", 0.0, 0.8333, 0.4279], ["Si", 0.0, 0.3333, 0.4279], ["C", 1.0, 0.5, 0.4145], ["C", 0.1667, 0.8333, 0.4145], ["C", 0.0, 0.0, 0.4145], ["C", 0.1667, 0.3333, 0.4145], ["C", 0.3333, 0.6667, 0.4145], ["C", 0.3333, 0.1667, 0.4145], ["C", 0.5, 0.5, 0.4145], ["C", 0.6667, 0.8333, 0.4145], ["C", 0.5, 1.0, 0.4145], ["C", 0.6667, 0.3333, 0.4145], ["C", 0.8333, 0.6667, 0.4145], ["C", 0.8333, 0.1667, 0.4145], ["Si", 1.0, 0.5, 0.3737], ["Si", 0.1667, 0.8333, 0.3737], ["Si", 0.0, 0.0, 0.3737], ["Si", 0.1667, 0.3333, 0.3737], ["Si", 0.3333, 0.6667, 0.3737], ["Si", 0.3333, 0.1667, 0.3737], ["Si", 0.5, 0.5, 0.3737], ["Si", 0.6667, 0.8333, 0.3737], ["Si", 0.5, 1.0, 0.3737], ["Si", 0.6667, 0.3333, 0.3737], ["Si", 0.8333, 0.6667, 0.3737], ["Si", 0.8333, 0.1667, 0.3737], ["C", 0.1667, 0.6667, 0.3601], ["C", 0.3333, 0.0, 0.3601], ["C", 0.1667, 0.1667, 0.3601], ["C", 0.3333, 0.5, 0.3601], ["C", 0.5, 0.8333, 0.3601], ["C", 0.5, 0.3333, 0.3601], ["C", 0.6667, 0.6667, 0.3601], ["C", 0.8333, 0.0, 0.3601], ["C", 0.6667, 0.1667, 0.3601], ["C", 0.8333, 0.5, 0.3601], ["C", 0.0, 0.8333, 0.3601], ["C", 0.0, 0.3333, 0.3601], ["H", 0.1667, 0.6667, 0.337], ["H", 0.3333, 0.0, 0.337], ["H", 0.1667, 0.1667, 0.337], ["H", 0.3333, 0.5, 0.337], ["H", 0.5, 0.8333, 0.337], ["H", 0.5, 0.3333, 0.337], ["H", 0.6667, 0.6667, 0.337], ["H", 0.8333, 0.0, 0.337], ["H", 0.6667, 0.1667, 0.337], ["H", 0.8333, 0.5, 0.337], ["H", 0.0, 0.8333, 0.337], ["H", 0.0, 0.3333, 0.337], ["Si", 0.9941, 0.4992, 0.9983], ["Si", 0.1647, 0.8292, 0.0099], ["Si", 0.0085, 0.9991, 0.9996], ["Si", 0.1703, 0.3316, 0.9989], ["Si", 0.3285, 0.6601, 0.9997], ["Si", 0.3365, 0.1695, 0.0005], ["Si", 0.503, 0.5012, 0.9983], ["Si", 0.6669, 0.8311, 0.9985], ["Si", 0.4966, 0.9932, 0.9986], ["Si", 0.6661, 0.331, 0.9992], ["Si", 0.8331, 0.6663, 0.999], ["Si", 0.8337, 0.166, 0.9982], ["C", 0.1633, 0.6617, 0.014], ["C", 0.3334, 0.9986, 0.0136], ["C", 0.169, 0.1662, 0.0138], ["C", 0.3344, 0.4983, 0.0132], ["C", 0.4981, 0.8292, 0.0126], ["C", 0.502, 0.3339, 0.0134], ["C", 0.6681, 0.6671, 0.013], ["C", 0.8372, 0.9996, 0.0117], ["C", 0.6647, 0.1619, 0.0123], ["C", 0.8312, 0.4987, 0.0132], ["C", 0.9987, 0.8309, 0.0147], ["C", 0.0007, 0.3338, 0.0117], ["Si", 0.1656, 0.6645, 0.0553], ["Si", 0.3341, 0.0006, 0.0553], ["Si", 0.167, 0.1674, 0.0541], ["Si", 0.3342, 0.4997, 0.0537], ["Si", 0.5004, 0.8324, 0.0536], ["Si", 0.5005, 0.3344, 0.0538], ["Si", 0.6663, 0.6662, 0.0536], ["Si", 0.8342, 0.0003, 0.0533], ["Si", 0.6666, 0.1655, 0.0535], ["Si", 0.8321, 0.4992, 0.0537], ["Si", 0.9985, 0.8327, 0.0555], ["Si", 0.9996, 0.3332, 0.0532], ["C", 0.1667, 0.5, 0.0677], ["C", 0.3333, 0.8333, 0.0677], ["C", 0.1667, 1.0, 0.0677], ["C", 0.3333, 0.3333, 0.0677], ["C", 0.5, 0.6667, 0.0677], ["C", 0.5, 0.1667, 0.0677], ["C", 0.6667, 0.5, 0.0677], ["C", 0.8333, 0.8333, 0.0677], ["C", 0.6667, 1.0, 0.0677], ["C", 0.8333, 0.3333, 0.0677], ["C", 0.0, 0.6667, 0.0677], ["C", 0.0, 0.1667, 0.0677], ["Si", 0.1667, 0.5, 0.1086], ["Si", 0.3333, 0.8333, 0.1086], ["Si", 0.1667, 1.0, 0.1086], ["Si", 0.3333, 0.3333, 0.1086], ["Si", 0.5, 0.6667, 0.1086], ["Si", 0.5, 0.1667, 0.1086], ["Si", 0.6667, 0.5, 0.1086], ["Si", 0.8333, 0.8333, 0.1086], ["Si", 0.6667, 1.0, 0.1086], ["Si", 0.8333, 0.3333, 0.1086], ["Si", 0.0, 0.6667, 0.1086], ["Si", 0.0, 0.1667, 0.1086], ["C", 0.1667, 0.6667, 0.1222], ["C", 0.3333, 0.0, 0.1222], ["C", 0.1667, 0.1667, 0.1222], ["C", 0.3333, 0.5, 0.1222], ["C", 0.5, 0.8333, 0.1222], ["C", 0.5, 0.3333, 0.1222], ["C", 0.6667, 0.6667, 0.1222], ["C", 0.8333, 0.0, 0.1222], ["C", 0.6667, 0.1667, 0.1222], ["C", 0.8333, 0.5, 0.1222], ["C", 0.0, 0.8333, 0.1222], ["C", 0.0, 0.3333, 0.1222], ["Si", 0.1667, 0.6667, 0.1629], ["Si", 0.3333, 0.0, 0.1629], ["Si", 0.1667, 0.1667, 0.1629], ["Si", 0.3333, 0.5, 0.1629], ["Si", 0.5, 0.8333, 0.1629], ["Si", 0.5, 0.3333, 0.1629], ["Si", 0.6667, 0.6667, 0.1629], ["Si", 0.8333, 0.0, 0.1629], ["Si", 0.6667, 0.1667, 0.1629], ["Si", 0.8333, 0.5, 0.1629], ["Si", 0.0, 0.8333, 0.1629], ["Si", 0.0, 0.3333, 0.1629], ["C", 1.0, 0.5, 0.1763], ["C", 0.1667, 0.8333, 0.1763], ["C", 0.0, 0.0, 0.1763], ["C", 0.1667, 0.3333, 0.1763], ["C", 0.3333, 0.6667, 0.1763], ["C", 0.3333, 0.1667, 0.1763], ["C", 0.5, 0.5, 0.1763], ["C", 0.6667, 0.8333, 0.1763], ["C", 0.5, 1.0, 0.1763], ["C", 0.6667, 0.3333, 0.1763], ["C", 0.8333, 0.6667, 0.1763], ["C", 0.8333, 0.1667, 0.1763], ["Si", 1.0, 0.5, 0.2171], ["Si", 0.1667, 0.8333, 0.2171], ["Si", 0.0, 0.0, 0.2171], ["Si", 0.1667, 0.3333, 0.2171], ["Si", 0.3333, 0.6667, 0.2171], ["Si", 0.3333, 0.1667, 0.2171], ["Si", 0.5, 0.5, 0.2171], ["Si", 0.6667, 0.8333, 0.2171], ["Si", 0.5, 1.0, 0.2171], ["Si", 0.6667, 0.3333, 0.2171], ["Si", 0.8333, 0.6667, 0.2171], ["Si", 0.8333, 0.1667, 0.2171], ["C", 0.1667, 0.6667, 0.2307], ["C", 0.3333, 0.0, 0.2307], ["C", 0.1667, 0.1667, 0.2307], ["C", 0.3333, 0.5, 0.2307], ["C", 0.5, 0.8333, 0.2307], ["C", 0.5, 0.3333, 0.2307], ["C", 0.6667, 0.6667, 0.2307], ["C", 0.8333, 0.0, 0.2307], ["C", 0.6667, 0.1667, 0.2307], ["C", 0.8333, 0.5, 0.2307], ["C", 0.0, 0.8333, 0.2307], ["C", 0.0, 0.3333, 0.2307], ["H", 0.1667, 0.6667, 0.2538], ["H", 0.3333, 0.0, 0.2538], ["H", 0.1667, 0.1667, 0.2538], ["H", 0.3333, 0.5, 0.2538], ["H", 0.5, 0.8333, 0.2538], ["H", 0.5, 0.3333, 0.2538], ["H", 0.6667, 0.6667, 0.2538], ["H", 0.8333, 0.0, 0.2538], ["H", 0.6667, 0.1667, 0.2538], ["H", 0.8333, 0.5, 0.2538], ["H", 0.0, 0.8333, 0.2538], ["H", 0.0, 0.3333, 0.2538], ["Nd", 0.194, 0.7585, 0.8703], ["Nd", 0.7593, 0.3801, 0.6554], ["O", 0.3305, 0.4671, 0.7902], ["O", 0.1148, 0.5187, 0.8843], ["O", 0.6763, 0.8398, 0.627], ["Nd", 0.4572, 0.213, 0.7258], ["O", 0.2365, 0.1577, 0.6974], ["O", 0.3453, 0.3144, 0.8492], ["O", 0.5398, 0.5538, 0.6962], ["Nd", 0.2276, 0.947, 0.9415], ["Nd", 0.8109, 0.6671, 0.8517], ["Nd", 0.0872, 0.307, 0.7951], ["O", 0.2345, 0.9803, 0.8507], ["O", 0.5644, 0.113, 0.7496], ["O", 0.4633, 0.1884, 0.8099], ["Nd", 0.1371, 0.5775, 0.6619], ["O", 0.242, 0.0095, 0.7468], ["Nd", 0.3961, 0.9972, 0.6598], ["O", 0.3435, 0.1611, 0.9656], ["O", 0.8868, 0.3277, 0.7793], ["O", 0.9716, 0.7752, 0.8156], ["O", 0.3276, 0.6681, 0.6279], ["O", 0.8512, 0.6835, 0.9645], ["Nd", 0.0876, 0.4186, 0.9301], ["O", 0.0319, 0.2591, 0.8441], ["Nd", 0.3675, 0.3313, 0.9302], ["O", 0.6425, 0.9404, 0.8051], ["O", 0.8811, 0.8818, 0.6936], ["O", 0.5641, 0.9185, 0.6776], ["O", 0.5391, 0.2353, 0.6792], ["O", 0.6699, 0.3276, 0.9642], ["Nd", 0.8956, 0.3641, 0.8607], ["O", 0.0302, 0.9865, 0.9649], ["Nd", 0.8044, 0.5167, 0.9304], ["O", 0.0777, 0.59, 0.7442], ["La", 0.2207, 0.9933, 0.7996], ["O", 0.0983, 0.2846, 0.7412], ["O", 0.2727, 0.5078, 0.6862], ["O", 0.8203, 0.1944, 0.6246], ["Nd", 0.4523, 0.1839, 0.8638], ["O", 0.6579, 0.1484, 0.8544], ["Nd", 0.0562, 0.0414, 0.7311], ["O", 0.8317, 0.1653, 0.9624], ["O", 0.869, 0.8069, 0.754], ["Nd", 0.4073, 0.7161, 0.7989], ["O", 0.8508, 0.3361, 0.9106], ["Nd", 0.4653, 0.7519, 0.931], ["O", 0.6657, 0.8369, 0.9633], ["Nd", 0.0926, 0.102, 0.8672], ["O", 0.1807, 0.8372, 0.627], ["O", 0.4169, 0.7076, 0.7489], ["O", 0.2641, 0.096, 0.9055], ["O", 0.4965, 0.4995, 0.628], ["Nd", 0.3194, 0.3173, 0.659], ["Nd", 0.6346, 0.1567, 0.9289], ["Nd", 0.5169, 0.4263, 0.8021], ["O", 0.944, 0.6583, 0.8891], ["O", 0.0549, 0.1971, 0.9078], ["O", 0.1789, 0.3234, 0.9641], ["O", 0.4721, 0.9806, 0.9634], ["Nd", 0.8244, 0.8703, 0.7965], ["La", 0.9897, 0.8138, 0.6573], ["O", 0.8555, 0.9097, 0.859], ["O", 0.2516, 0.801, 0.7877], ["O", 0.164, 0.3353, 0.6279], ["O", 0.8204, 0.6387, 0.6269], ["Nd", 0.756, 0.6448, 0.7178], ["O", 0.5442, 0.432, 0.7515], ["La", 0.8042, 0.0482, 0.6606], ["Nd", 0.6467, 0.931, 0.8583], ["O", 0.6264, 0.6584, 0.8201], ["Nd", 0.9997, 0.5922, 0.7928], ["O", 0.3393, 0.1595, 0.6274], ["O", 0.2988, 0.6478, 0.9653], ["O", 0.9787, 0.4956, 0.6252], ["O", 0.7811, 0.4598, 0.8273], ["Nd", 0.2824, 0.4911, 0.8601], ["Nd", 0.5083, 0.6931, 0.661], ["O", 0.1292, 0.5407, 0.8232], ["O", 0.6635, 0.9623, 0.9086], ["Nd", 0.8732, 0.0138, 0.9352], ["Nd", 0.3557, 0.4898, 0.7322], ["O", 0.5749, 0.3313, 0.906], ["O", 0.4073, 0.7455, 0.8525], ["O", 0.0495, 0.0758, 0.7891], ["O", 0.21, 0.7988, 0.6862], ["O", 0.5084, 0.5032, 0.9635], ["O", 0.3575, 0.5243, 0.9079], ["Nd", 0.6521, 0.1572, 0.7944], ["Nd", 0.2801, 0.8095, 0.735], ["O", 0.3243, 0.8482, 0.9105], ["O", 0.988, 0.9982, 0.6286], ["O", 0.8722, 0.5696, 0.6866], ["O", 0.8843, 0.2956, 0.6821], ["O", 0.9896, 0.5113, 0.9632], ["Nd", 0.941, 0.3605, 0.7293], ["O", 0.5285, 0.0214, 0.6232]]}, "definitions": "The barrier for holes is the channel's valence edge less the insulator's, and that for electrons is the insulator's conduction edge less the channel's. By our own rule, the glass's valence edge passes over one filled level for every 20 anions, which in oxides usually puts it 0.2 to 0.7 eV under the highest, and with nitrogen can put it further. Its conduction edge passes over up to as many empty levels that are spread over fewer than ten atoms.", "notes_on_the_results": {"caveats": ["Half or more of this design's stacks partly crystallised, so its mean barriers aren't those of a wholly amorphous insulator."]}, "run_times": ["r²SCAN and HSE06 on the channel's crystal in our DFT code (8 atoms): 8 s on 16 vCPUs (Intel Xeon).", "melt, quench and vibrations of the glass with PET-MAD, 6 runs (95 atoms): 1,257 to 1,837 s each on 4 vCPUs (AMD EPYC).", "r²SCAN relaxation of the glass in our DFT code, 6 runs (95 atoms): 198 to 1,116 s each on 16 vCPUs (Intel Xeon).", "levels of the glass in our DFT code, once with HSE06 and twice with dielectric-dependent PBE0, 6 runs (95 atoms): 333 to 996 s each on 16 vCPUs (AMD EPYC, Intel Xeon).", "melt and quench of the insulator on the channel with PET-MAD, 10 runs (265 atoms): 1,030 to 1,501 s each on 16 vCPUs (AMD EPYC).", "r²SCAN relaxation of the stack in our DFT code, 10 runs (361 atoms): 321 to 881 s each on 16 vCPUs (Intel Xeon)."]}